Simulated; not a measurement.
{"formula": "CsBaNpO4", "space_group": "I4mm", "property": "relaxed structure and formation energy", "method": {"name": "r²SCAN", "program": "dft", "known_error": "On compounds of Pa to Cm in our tests, with or without rVV10, it missed over 50 measured formation enthalpies by 0.07 to 0.08 eV per atom and 147 volumes by 2.2% on average."}, "notes": ["A learned potential took the relaxation's first steps, and DFT finished it. No distortion of lower symmetry was looked for, except any that an order of spins or orbitals brings, so the crystal may be unstable against one.", "The values with spin–orbit coupling rest on a further run, with no atom moved and the spins started along c. All the others leave it out. With Pa to Cm we haven't tested the coupling's effect on the formation energy against measurement, and it can differ much between functionals and between programs.", "The hull is built from a list of measured and predicted phases of these elements, in the same method. Most of those were relaxed by a learned potential and then loosely by DFT, which in a few left the potential's cell as it was.", "In our tests the cohesive energies of Th to Cm missed by up to 1 eV per atom.", "A label such as O1 counts that element's sites, in the structure's order.", "The formation energy is relative to bcc Cs, bcc Ba, α-Np and O₂ molecules.", "Our list of phases has no other structure of this formula, so none was compared.", "A partly filled 5f shell has several states in r²SCAN, and a calculation can end in one that is up to 0.1 eV per atom above the lowest, with another gap and another ranking of the magnetic orders.", "The moments on neptunium are the spins alone, without the orbital moment, which opposes the spin and is usually as large or larger. The real moments on neptunium, and their order, may be quite different, or they may vanish.", "Neptunium has no stable isotope, so this crystal is radioactive.", "With spin–orbit coupling a gap in r²SCAN is usually too narrow, so it needn't be nearer the real one than the gap without.", "r²SCAN can choose the wrong magnetic order, or give one to a crystal that really has none."], "caution": "Some of these results are doubtful; see the notes after them.", "structure": {"cell": {"a": 4.474, "c": 13.718}, "sites": [["Cs", "2a", 0, 0, 0], ["Ba", "2a", 0, 0, 0.2902], ["Np", "2a", 0, 0, 0.6494], ["O", "2a", 0, 0, 0.504], ["O", "2a", 0, 0, 0.7948], ["O", "4b", 0, 0.5, 0.1657]], "relaxed_in": "r²SCAN", "before_relaxation": {"source": "a calculated one from the Alexandria database", "space_group": "I4mm", "cell": {"a": 4.465, "c": 14.014}, "sites": [["Cs", "2a", 0, 0, 0], ["Ba", "2a", 0, 0, 0.2919], ["Np", "2a", 0, 0, 0.6514], ["O", "2a", 0, 0, 0.5077], ["O", "2a", 0, 0, 0.7964], ["O", "4b", 0, 0.5, 0.1657]]}}, "values": {"formation_energy_eV_per_atom": -2.969, "energy_above_hull_meV_per_atom": 22, "cohesive_energy_eV_per_atom": 5.6, "band_gap_eV": 0.79, "gap_is_direct": false, "least_direct_gap_eV": 1.21, "density_g_per_cm3": 6.91, "volume_Å3_per_atom": 19.62, "magnetic_order": "ferromagnetic", "kind_of_order_is_decided_in_this_method": false, "net_moment_μB_per_formula_unit": 2.0, "formation_energy_with_spin_orbit_eV_per_atom": -2.989, "band_gap_with_spin_orbit_eV": 0.62, "dimensions_of_bonding": 3, "is_polar": true, "nearest_neighbours_Å": {"Np–O": 1.99, "Ba–O": 2.81, "Cs–O": 2.81}, "neighbours": {"Cs": "9 O (1 at 2.81, 4 at 3.16 and 4 at 3.19 Å)", "Ba": "9 O (4 at 2.81, 1 at 2.93 and 4 at 3.16 Å)", "Np": "6 O (1 at 1.99, 1 at 2.00 and 4 at 2.25 Å, the nearest two 180° apart) [NpO₆ octahedron, uneven bonds, angles 84 to 96°]", "O1": "1 Np at 1.99 Å, 1 Ba at 2.93 Å and 4 Cs at 3.16 Å", "O2": "1 Np at 2.00 Å, 1 Cs at 2.81 Å and 4 Ba at 3.16 Å", "O3": "2 Np at 2.25 Å (169° apart), 2 Ba at 2.81 Å and 2 Cs at 3.19 Å"}, "shortest_distances_of_other_pairs_Å": {"Ba–Np": 3.71, "Cs–Np": 3.77, "Cs–Ba": 3.98}, "lowest_mixture_of_other_formulas": [{"formula": "BaNpO3", "space_group": "Pnma", "share_of_atoms": 0.357, "formation_energy_eV_per_atom": -3.433, "structure_is_by_analogy": true}, {"formula": "Ba3NpO6", "space_group": "P2_1/c", "share_of_atoms": 0.238, "formation_energy_eV_per_atom": -3.199, "structure_is_from": "our own calculations"}, {"formula": "Cs4NpO5", "space_group": "I4/m", "share_of_atoms": 0.238, "formation_energy_eV_per_atom": -2.324, "structure_is_by_analogy": true}, {"formula": "Cs2NpO4", "space_group": "I4/mmm", "share_of_atoms": 0.167, "formation_energy_eV_per_atom": -2.701, "structure_is_from": "the Materials Project"}], "energy_above_that_mixture_meV_per_atom": 22}, "notes_on_the_results": {"notes": ["Through its 9 O, Ba shares faces with 4 Ba and 4 Np, and corners with 4 Ba and 1 Np. Through its 6 O, Np shares faces with 4 Ba, and corners with 1 Ba and 4 Np (Np–O–Np 169°). That count leaves out Cs.", "The magnetic order is undecided, since an order that lay near or below parallel spins in rougher runs has no final run on this structure.", "A distortion to a lower symmetry strains the crystal by up to 0.2% and shifts atoms by up to 0.05 Å, which is averaged out in the structure that is given.", "The band gap is indirect, from Γ to the zone-boundary point k = (0.5, 0.5, 0). Both edges of the gap belong to the majority spin. The least direct gap within one spin lies at a point near k = (0.19, 0, 0.87). r²SCAN puts the filled 5f levels of neptunium too high and the empty ones too low, so the real gap may be much wider than r²SCAN's, as it was by 1.5 to 2 eV in our tests of three dioxides. Here k is in the reciprocal axes of the conventional cell."]}, "run_times": {"relaxation_and_ground_state": ["The learned potential PET-OMat, first guess at the structure, which DFT may not use (7 atoms): 9 s on 4 vCPUs (Intel Xeon).", "r²SCAN single point, 11 runs: from 11 s (7 atoms, 100 k-points, light settings) to 1.7 min (7 atoms, 288 k-points, spin-polarised) on 4 vCPUs (Intel Xeon), summing to 8.5 min.", "r²SCAN single point, 5 runs (14 atoms, spin-polarised): from 10 s (50 k-points, light settings) to 50 s (144 k-points) on 16 vCPUs (Intel Xeon), summing to 3.0 min.", "r²SCAN relaxation (7 atoms, 147 k-points, spin-polarised, 8 steps): 2.1 min on 4 vCPUs (Intel Xeon).", "r²SCAN relaxation (14 atoms, 36 k-points, spin-polarised, 11 steps): 1.8 min on 16 vCPUs (Intel Xeon).", "r²SCAN single point with band energies, 2 runs (7 atoms, 288 k-points, spin-polarised): 37 s (bands at 47 k-points) and 48 s (bands at 214 k-points) on 16 vCPUs (Intel Xeon).", "r²SCAN single point with band energies (7 atoms, 90 k-points, bands at 16 k-points, spin-polarised): 82 s on 4 vCPUs (Intel Xeon).", "r²SCAN+SOC single point with band energies, 2 runs (7 atoms, 90 k-points): 81 s (bands at 16 k-points) and 3.1 min (with a search for the band edges over many further k-points) on 16 vCPUs (Intel Xeon).", "Together these used 3.6 vCPU-hours."]}}